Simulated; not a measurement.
{"formula": "NbSb", "space_group": "Cmcm", "property": "plasma frequency and Fermi velocity", "method": {"name": "r²SCAN", "program": "The DFT code and BoltzTraP2 26.3.1", "known_error": "In our tests on 28 metals, its plasma frequencies missed the measured ones by 13% in the median and were mostly too high, most of all in the magnets Fe and FeSn, at 1.7 and 2.6 times the measured."}, "notes": ["BoltzTraP2 interpolated the bands from 420 irreducible k-points. The sums over the Fermi surface are at 300 K, without spin–orbit coupling. The plasma frequency is Drude's, unscreened. All electrons are taken to have one mean free path λ, which isn't calculated. Correlations that make electrons heavier are left out."], "values": {"plasma_frequency_eV": 2.55, "rms_fermi_velocity_1e5_m_per_s": 3.42, "resistivity_times_mean_free_path_1e-16_ohm_m2": 27.7, "lowest_plasma_frequency_eV": 2.51, "highest_plasma_frequency_eV": 2.58, "resistivity_times_mean_free_path_along_best_axis_1e-16_ohm_m2": 25.2, "resistivity_times_mean_free_path_along_worst_axis_1e-16_ohm_m2": 29.7}, "structure": {"cell": {"a": 3.67, "b": 10.051, "c": 13.407}, "sites": [["Nb", "4c", 0, 0.1014, 0.25], ["Nb", "8f", 0, 0.4291, 0.1138], ["Sb", "4c", 0, 0.8135, 0.25], ["Sb", "8f", 0, 0.1408, 0.0464]], "relaxed_in": "r²SCAN", "starting_structure": "a calculated one from the Alexandria database"}, "ground_state": {"method": "r²SCAN", "program": "dft", "energy_above_hull_meV_per_atom": 69, "magnetic_order": "none"}, "notes_on_the_results": {"notes": ["The plasma frequency is 2.58 eV along a, 2.56 along c and 2.51 along b, with a root mean square of 2.55. On their own k-mesh, these sums have 0.44 states per eV and atom at the Fermi level.", "The resistivity times λ is 25.2 × 10⁻¹⁶ Ω m² along a, 28.7 along b and 29.7 along c, with a harmonic mean of 27.7."]}, "run_times": {"this_property": ["r²SCAN single point with band energies, 5 runs (12 atoms, 192 k-points): from 9 s (bands at 72 k-points) to 46 s (bands at 420 k-points) on 16 vCPUs, summing to 2.2 min.", "BoltzTraP2, band interpolation and Boltzmann transport, 3 runs (12 atoms): from 3 s (10 bands, 172 irreducible k-points) to 4 s (8 bands, 72 irreducible k-points) on 4 vCPUs (AMD EPYC), summing to 10 s.", "Together these used 36 vCPU-minutes."]}}